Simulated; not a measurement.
{"formula": "AgIn6Ga2", "space_group": "C2/m", "property": "relaxed structure and formation energy", "method": {"name": "r²SCAN", "program": "dft", "known_error": "On alloys and other crystals with few anions or none in our tests, it missed measured formation enthalpies by 0.05 eV per atom and volumes by 1.5% on average. Its competing phases and elements may have used any of our builds. Put on one zero, their energies agreed within 0.13 meV per atom in nine of ten, but about one magnetic run in fifty ended in another state."}, "notes": ["A learned potential took the relaxation's first steps, and DFT finished it. No distortion of lower symmetry was looked for, except any that an order of spins or orbitals brings, so the crystal may be unstable against one.", "The hull is built from a list of measured and predicted phases of these elements, in the same method. Most of those were relaxed by a learned potential and then loosely by DFT, which in a few left the potential's cell as it was.", "In our tests the cohesive energies of 22 transition metals missed by 0.4 eV per atom on average, and a compound carries its elements' errors in proportion.", "The states at the Fermi level are averaged over about 0.1 eV.", "A label such as In1 counts that element's sites, in the structure's order.", "The formation energy is relative to fcc Ag, tetragonal In and α-Ga.", "Our list of phases has no other structure of this formula, so none was compared."], "structure": {"cell": {"a": 10.167, "b": 6.542, "c": 6.574, "beta": 99.19}, "sites": [["Ag", "2a", 0, 0, 0], ["In", "4i", 0.3257, 0, 0.1244], ["In", "8j", 0.1004, 0.2625, 0.3406], ["Ga", "4i", 0.1607, 0, 0.7088]], "relaxed_in": "r²SCAN", "before_relaxation": {"source": "a calculated one from the Alexandria database", "space_group": "C2/m", "cell": {"a": 10.608, "b": 6.522, "c": 6.652, "beta": 100.42}, "sites": [["Ag", "2a", 0, 0, 0], ["In", "4i", 0.3303, 0, 0.1315], ["In", "8j", 0.1044, 0.2623, 0.3453], ["Ga", "4i", 0.157, 0, 0.719]]}}, "values": {"formation_energy_eV_per_atom": 0.053, "energy_above_hull_meV_per_atom": 83, "cohesive_energy_eV_per_atom": 2.5, "band_gap_eV": 0.0, "states_at_fermi_level_per_eV_per_atom": 0.36, "unenhanced_sommerfeld_coefficient_mJ_per_K2_per_mol_of_atoms": 0.85, "density_g_per_cm3": 7.2, "volume_Å3_per_atom": 23.98, "magnetic_order": "none", "dimensions_of_bonding": 3, "is_polar": false, "nearest_neighbours_Å": {"Ag–Ga": 2.71, "Ag–In": 2.88, "In–Ga": 2.94}, "neighbours": {"Ag": "2 Ga at 2.71 Å and 6 In (4 at 2.88 and 2 at 3.28 Å)", "In1": "3 Ga (1 at 2.97 and 2 at 3.45 Å), 1 Ag at 3.28 Å and 6 In (2 at 3.31, 2 at 3.35 and 2 at 3.61 Å)", "In2": "1 Ag at 2.88 Å, 3 Ga (1 at 2.94, 1 at 2.95 and 1 at 3.13 Å) and 7 In at 3.11 to 3.61 Å", "Ga": "1 Ag at 2.71 Å and 9 In at 2.94 to 3.45 Å"}, "shortest_distances_of_other_pairs_Å": {"Ga–Ga": 3.92}, "lowest_mixture_of_other_formulas": [{"formula": "In", "space_group": "Cmce", "share_of_atoms": 0.444, "formation_energy_eV_per_atom": -0.019, "lies_below_the_elements_reference": true, "structure_is_by_analogy": true}, {"formula": "AgIn2", "space_group": "Fm-3m", "share_of_atoms": 0.333, "formation_energy_eV_per_atom": -0.066, "structure_is_by_analogy": true}, {"formula": "Ga", "share_of_atoms": 0.222}], "energy_above_that_mixture_meV_per_atom": 83}, "notes_on_the_results": {"notes": ["The AgIn₂ in the mixture lies 19 meV per atom below a measured form, which is in space group I4/mcm (COD 1509415).", "No moments survive from a start with parallel spins."]}, "run_times": {"relaxation_and_ground_state": ["The learned potential PET-MAD, first guess at the structure, which DFT may not use (9 atoms): 13 s on 4 vCPUs (AMD EPYC).", "r²SCAN single point, 2 runs (9 atoms): 11 s (48 k-points, spin-polarised) and 13 s (180 k-points, light settings) on 4 vCPUs (AMD EPYC).", "r²SCAN single point, 2 runs (9 atoms): 9 s (180 k-points, spin-polarised, light settings) and 11 s (448 k-points) on 16 vCPUs (AMD EPYC).", "r²SCAN relaxation, 2 runs (9 atoms): 19 s (180 k-points, 10 steps) and 29 s (448 k-points, 8 steps) on 16 vCPUs (AMD EPYC).", "r²SCAN single point with band energies (9 atoms, 216 k-points, bands at 298 k-points): 16 s on 16 vCPUs (AMD EPYC).", "Together these used 25 vCPU-minutes."]}}